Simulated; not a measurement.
{"molecule": "TaCl4(OH)", "what": "The cross section and rate for the ionisation of tetrachloro(hydroxo)tantalum by electrons, with its polarisability, in the gas", "formula": "HCl4OTa", "ligands": {"OH": "hydroxo"}, "about": "Each species is calculated as one molecule in vacuum, in its lowest form found. Molecules are chosen to fill series, and some have never been made.", "series": ["The ions of MCl4(OH), in the gas", "The ions of TaCl4X, in the gas", "The ions of TaClₙ(OH), in the gas"], "method": {"structure": "The lowest form found of the neutral, a singlet, from starts that the learned potential OrbMol-v2 proposed. It was relaxed in ωB97X-D3(BJ), in PySCF.", "cross_section": "The binary-encounter-Bethe (BEB) model of Kim and Rudd (Phys. Rev. A 50, 3954), a formula with no fitted constant, on the binding and kinetic energies of Hartree–Fock orbitals from PySCF 2.15.1. Those are in def2-TZVP. The level with the largest share (77%) of the orbital that ωB97X-D3(BJ)'s ion lacks is moved to ωB97M-V's vertical ionisation energy, as is any that lies above that, and the others keep Hartree–Fock's energies, which are often too deep. The rates depend strongly on those levels, so they're rougher than the peak. It's the total over all the ions that a collision gives, but leaves out excitation followed by autoionisation. Orbitals of like energies are listed together. Atoms beyond Ne have that basis uncontracted, and SBKJC core potentials, after Huo and Kim (Chem. Phys. Lett. 319, 576). Ionisation from those cores is left out.", "on_G₀W₀'s_levels": "The same sum, on ωB97X-D3(BJ)'s orbitals in that basis, with their binding energies from PySCF's G₀W₀ (density-fitted, by analytic continuation), and with no level moved. Each estimates a band of the photoelectron spectrum, without spin–orbit coupling, though beyond about 20 eV a real band often breaks up into satellites. Levels that DFT puts deeper than 40 eV only keep DFT's energies, and are marked so. A level's make-up is Löwdin's, in the free atoms' orbitals.", "dipole_and_polarisability": "ωB97M-V without its VV10 term, in PySCF, with all electrons in x2c-TZVPPall and diffuse functions. The polarisability is the electronic part alone, from the dipole in small static fields."}, "checks_against_measurements": ["On 1 measured peak cross section of a transition metal's compound, BEB on Hartree–Fock's levels is off by 0.30 Å² (2.0%), but that is too few to judge. BEB on G₀W₀'s levels is off by 9.7%.", "The rates, and the cross sections away from the peak, aren't checked.", "On 23 measured first photoelectron bands of transition metals' compounds (mostly closed shells), G₀W₀ is off by a mean of 0.25 eV (2.6%) and at most 0.7 eV, which passes the limit of 5% that was set beforehand. Their deeper levels aren't checked.", "On 16 measured polarisabilities (of hydrides, halides, three metallocenes and OsO4), ωB97M-V is off by a mean of 0.31 Å³ (3.6%), which passes the limit of 6% that was set beforehand, as do its trends. It had no case like this one, so this counts as unchecked."], "vertical_ionisation_energy_eV": {"ωB97M-V": 11.28, "PBE0-D3(BJ)": 10.81, "r²SCAN-D4": 10.51, "B2GP-PLYP-D3(BJ)": 11.21, "CCSD(T)": 11.25}, "Hartree–Fock_orbitals_[binding_eV,kinetic_eV,electrons]": [[12.2, 25.5, 2, "moved to the ionisation energy"], [12.4, 26.0, 2], [12.8, 24.7, 4], [13.1, 29.7, 2], [13.5, 25.5, 2], [14.2, 22.8, 2], [14.6, 23.4, 2], [14.8, 32.8, 2], [15.1, 21.0, 2], [15.7, 27.4, 2], [16.1, 24.2, 2], [16.4, 46.5, 2], [16.8, 52.6, 2], [20.5, 52.9, 2], [29.6, 15.8, 4], [30.3, 15.6, 4], [37.3, 74.8, 2], [53.9, 46.6, 6], [92.9, 36.2, 2], [561.1, 794.4, 2]], "BEB_cross_section_Å²": {"12 eV": 0.0797, "15 eV": 1.35, "20 eV": 5.38, "30 eV": 11.0, "50 eV": 15.7, "70 eV": 16.8, "100 eV": 16.4, "200 eV": 13.1, "500 eV": 7.69, "1000 eV": 4.67}, "its_peak": {"eV": 76, "Å²": 16.8}, "BEB_rate_coefficient_for_Maxwellian_electrons_m³_per_s": {"kT = 2 eV": {"value": 1.9e-16, "with_the_methods'_highest_and_lowest_ionisation_energies": [1.9e-16, 2.3e-16]}, "kT = 3 eV": {"value": 2.2e-15, "with_the_methods'_highest_and_lowest_ionisation_energies": [2.2e-15, 2.4e-15]}, "kT = 5 eV": {"value": 1.8e-14, "with_the_methods'_highest_and_lowest_ionisation_energies": [1.8e-14, 1.9e-14]}, "kT = 10 eV": {"value": 1.1e-13, "with_the_methods'_highest_and_lowest_ionisation_energies": [1.1e-13, 1.1e-13]}}, "on_G₀W₀'s_levels": {"G₀W₀_levels_[binding_eV,kinetic_eV,electrons,make-up]": [[11.4, 26.3, 4, "98% Cl 3p"], [11.8, 26.2, 4, "95% Cl 3p"], [12.1, 31.3, 2, "84% Cl 3p"], [12.5, 28.7, 2, "86% Cl 3p"], [13.1, 24.2, 2, "89% Cl 3p"], [13.3, 24.5, 2, "87% Cl 3p"], [13.4, 35.5, 2, "67% Cl 3p, 30% O 2p"], [13.8, 21.4, 2, "74% Cl 3p, 25% Ta 5d"], [14.3, 28.2, 2, "69% Cl 3p, 23% Ta 5d"], [14.6, 29.1, 2, "65% Cl 3p"], [14.6, 42.5, 4, "46% O 2p, 30% Cl 3p"], [18.5, 54.2, 2, "69% O 2p"], [24.8, 15.9, 4, "91% Cl 3s"], [25.3, 15.7, 4, "88% Cl 3s"], [31.9, 75.4, 2, "73% O 2s"], [48.5, 46.5, 6, "97% Ta 5p", "DFT's"], [83.0, 36.6, 2, "98% Ta 5s", "DFT's"], [524.6, 793.8, 2, "100% O 1s", "DFT's"]], "BEB_cross_section_Å²": {"12 eV": 0.155, "15 eV": 2.42, "20 eV": 7.27, "30 eV": 13.6, "50 eV": 18.6, "70 eV": 19.6, "100 eV": 19.0, "200 eV": 14.9, "500 eV": 8.66, "1000 eV": 5.23}, "its_peak": {"eV": 72, "Å²": 19.6}, "BEB_rate_coefficient_for_Maxwellian_electrons_m³_per_s": {"kT = 2 eV": 3.2e-16, "kT = 3 eV": 3.2e-15, "kT = 5 eV": 2.4e-14, "kT = 10 eV": 1.3e-13}, "agreement": "Its first level, at 11.34 eV, is within 1% of ωB97M-V's vertical ionisation energy. Its peak is 17% above that on Hartree–Fock's levels, and its rate at kT = 3 eV is 49% above theirs."}, "in_ωB97M-V": {"dipole_moment_D": 1.58, "mean_polarisability_Å³": 15.7}, "atoms_in_ωB97X-D3(BJ)_Å": "Ta 0.000 0.000 0.000; Cl -1.661 -1.051 -1.155; Cl 1.588 -0.933 -1.445; Cl 0.692 2.089 -0.598; Cl -1.522 0.874 1.501; O 0.853 -0.888 1.405; H 1.623 -1.458 1.317", "run_times": ["ωB97X-D3(BJ) relaxations of a neutral species, with its vibrations, and its single points in four functionals and with spin–orbit coupling, and its ions at that structure, its Hartree–Fock orbitals and its dipole in small fields, in PySCF (7 atoms): 1,267 s on 8 vCPUs (AMD EPYC).", "ωB97X-D3(BJ) single points of a neutral and its cation, with the neutral's Hartree–Fock orbitals and G0W0 levels, in PySCF (7 atoms): 100 s on 8 vCPUs (AMD EPYC)."]}